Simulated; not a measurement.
{"formula": "HfAg2", "space_group": "I4/mmm", "property": "orbital make-up of the electronic states", "method": {"name": "r²SCAN, with Löwdin's projections of the states", "program": "our DFT code", "known_error": "In our tests on 61 crystals, our DFT code and VASP agreed within 0.05 eV on a centre and 1 point on a share nine times in ten, but another choice of orbitals often changes a share by 10 to 60% of itself, and typically moves a centre by 0.1 eV, or by 0.3 for an early metal's d and 0.7 for a metal's p."}, "notes": ["Our DFT code projects the states on free atoms' orbitals, made orthogonal by Löwdin's method, and our own script averages over energy, so counts and shares are approximate.", "A shell's centre is the mean energy of the middle 80% of its filled states, over all its element's atoms, and its marks are the means around their 10% and 90% points. Its count includes its share of the bonds, so a formally empty shell has one too.", "Energies are from the Fermi level, and states are counted down to −12 eV, or −17 for Hf 5d. A shell may have gaps between its marks, so its centre is a mean and needn't be a level. Weight in a distant band can pull a mark far out, and the centre too.", "Densities of states are of both spins, and are converged to about 5%, except beside narrow peaks and in dips. Those at the Fermi level are averaged over about 0.1 eV, so beside a steep edge they take in its tail.", "The rest of the states lies in shells that aren't named, such as most elements' outer s, or in no orbital, as between the atoms. Most metals' empty p shells aren't projected on, so their neighbours' counts and shares take in part of that weight.", "These states are calculated without spin–orbit coupling, which would split Hf 5d."], "caution": "The crystal's structure or ground state is in some doubt; see the notes after the results.", "values": {"filled_shells": {"Hf 5d": {"electrons_per_atom": 3.2, "centre_eV": -2.6, "lower_mark_eV": -6.5, "upper_mark_eV": -0.5}, "Ag 4d": {"electrons_per_atom": 9.7, "centre_eV": -5.84, "lower_mark_eV": -6.8, "upper_mark_eV": -4.7}}, "states_at_the_fermi_level_per_eV_per_atom": 0.3, "mean_states_per_eV_per_atom_in_ranges_from_the_fermi_level": {"−1.5 to 0 eV": 0.39, "−0.3 to 0 eV": 0.26, "0 to 0.3 eV": 0.45, "0 to 1.5 eV": 0.8}, "shares_at_the_fermi_level_percent": {"Hf 5d": 73, "Ag 4d": 8, "the rest": 19}, "states_at_the_fermi_level_per_eV_per_atom_of_its_element": {"Hf 5d": 0.65, "Ag 4d": 0.036}}, "structure": {"cell": {"a": 3.507, "c": 8.98}, "sites": [["Hf", "2a", 0, 0, 0], ["Ag", "4e", 0, 0, 0.3287]], "relaxed_in": "r²SCAN", "starting_structure": "a calculated one from the Alexandria database"}, "ground_state": {"method": "r²SCAN", "program": "our DFT code", "energy_above_hull_meV_per_atom": 87, "magnetic_order": "ferromagnetic", "kind_of_order_is_decided_in_this_method": false}, "notes_on_the_results": {"notes": ["Within 1.5 eV of the Fermi level the density of states, per eV and atom and averaged over about 0.1 eV, is highest (1.42) at +1.00 eV. Within 1.5 eV of the Fermi level it is lowest (0.25) at −0.20 eV.", "The remaining notes are on the crystal's structure and ground state.", "The magnetic order is undecided, since the lowest states are too close to rank with confidence. DFT often gives a metal weak moments that the real one lacks, so this one's may not be real."]}, "run_times": {"this_property": ["Our DFT code, r²SCAN single point with density of states (3 atoms, 11×11×11 k-mesh, 20×20×20 k-mesh for the density of states, spin-polarised): 13 s on 16 vCPUs (AMD EPYC)."]}}